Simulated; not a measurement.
{"formula": "Hf2MnPd", "space_group": "Fm-3m", "property": "orbital make-up of the electronic states", "method": {"name": "r²SCAN, with Löwdin's projections of the states", "program": "our DFT code", "known_error": "In our tests on 61 crystals, our DFT code and VASP agreed within 0.05 eV on a centre and 1 point on a share nine times in ten, but another choice of orbitals often changes a share by 10 to 60% of itself, and typically moves a centre by 0.1 eV, or by 0.3 for an early metal's d and 0.7 for a metal's p."}, "notes": ["Our DFT code projects the states on free atoms' orbitals, made orthogonal by Löwdin's method, and our own script averages over energy, so counts and shares are approximate.", "A shell's centre is the mean energy of the middle 80% of its filled states, over all its element's atoms, and its marks are the means around their 10% and 90% points. Its count includes its share of the bonds, so a formally empty shell has one too.", "Energies are from the Fermi level, and states are counted down to −12 eV, or −17 for Hf 5d. A shell may have gaps between its marks, so its centre is a mean and needn't be a level. Weight in a distant band can pull a mark far out, and the centre too.", "Densities of states are of both spins, and are converged to about 5%, except beside narrow peaks and in dips. Those at the Fermi level are averaged over about 0.1 eV, so beside a steep edge they take in its tail.", "The rest of the states lies in shells that aren't named, such as most elements' outer s, or in no orbital, as between the atoms. Most metals' empty p shells aren't projected on, so their neighbours' counts and shares take in part of that weight.", "These states are calculated without spin–orbit coupling, which would split Hf 5d."], "values": {"filled_shells": {"Hf 5d": {"electrons_per_atom": 3.0, "centre_eV": -2.49, "lower_mark_eV": -4.9, "upper_mark_eV": -0.7}, "Mn 3d": {"electrons_per_atom": 6.0, "centre_eV": -1.25, "lower_mark_eV": -2.6, "upper_mark_eV": -0.7}, "Pd 4d": {"electrons_per_atom": 9.1, "centre_eV": -4.42, "lower_mark_eV": -5.1, "upper_mark_eV": -2.7}}, "states_at_the_fermi_level_per_eV_per_atom": 0.93, "mean_states_per_eV_per_atom_in_ranges_from_the_fermi_level": {"−1.5 to 0 eV": 1.33, "−0.3 to 0 eV": 0.68, "0 to 0.3 eV": 0.94, "0 to 1.5 eV": 0.84}, "shares_at_the_fermi_level_percent": {"Hf 5d": 41, "Mn 3d": 26, "Pd 4d": 16, "the rest": 17}, "states_at_the_fermi_level_per_eV_per_atom_of_its_element": {"Hf 5d": 0.77, "Mn 3d": 0.98, "Pd 4d": 0.59}}, "structure": {"cell": {"a": 6.452}, "sites": [["Hf", "8c", 0.25, 0.25, 0.25], ["Mn", "4a", 0, 0, 0], ["Pd", "4b", 0.5, 0.5, 0.5]], "relaxed_in": "r²SCAN", "starting_structure": "a calculated one from the Alexandria database"}, "ground_state": {"method": "r²SCAN", "program": "our DFT code", "energy_above_hull_meV_per_atom": 174, "magnetic_order": "none"}, "notes_on_the_results": {"notes": ["Within 1.5 eV of the Fermi level the density of states, per eV and atom and averaged over about 0.1 eV, is highest (2.74) at −1.05 eV. It stays above half of that from −1.58 to −0.88 eV, which reaches beyond those 1.5 eV. Within 1.5 eV of the Fermi level it is lowest (0.33) at −0.60 eV.", "The remaining notes are on the crystal's structure and ground state.", "Another structure of this formula, one from OQMD in space group P4/mmm, lies 125 meV per atom below the crystal."]}, "run_times": {"this_property": ["Our DFT code, r²SCAN single point with density of states (4 atoms, 10×10×10 k-mesh, 18×18×18 k-mesh for the density of states): 21 s on 4 vCPUs (Intel Xeon)."]}}